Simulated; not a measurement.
{"formula": "Ba2SmMoO6", "space_group": "P-1", "property": "Bader charges", "method": {"name": "r²SCAN+U (U = 2.7 eV on Mo), with Bader's analysis of the density", "program": "our DFT code", "known_error": "In our tests on ten compounds of lanthanides with 4f in the core, our DFT code's charge on the lanthanide was 0.03 to 0.08 e higher than VASP's, and no other element's differed by more."}, "notes": ["Sites are numbered by element in the order of the structure's list, and are given only where an element's atoms differ by 0.05 e or more.", "A Bader charge is not an oxidation state: in a salt it's usually smaller, and in an alloy it also counts how the atoms share the space.", "Our own script averages the atoms' charges, and gives any maximum of the density on a bond between two like atoms of a non-metal or metalloid to those atoms.", "The remaining notes are on the crystal's structure and ground state.", "Sm is calculated as trivalent, with its 4f electrons held in the core, so their moment and levels are left out. Its PAW file is pslibrary's, regenerated with an added f projector that was set by agreement with VASP.", "Sm's empty 4f level may really lie below the conduction band, and narrow the gap.", "The gap in r²SCAN+U may be too narrow, but a U on Mo or W can also open a gap in a crystal that is really a metal.", "r²SCAN+U can choose the wrong magnetic order, or give one to a crystal that really has none.", "A U can give moments to a compound with one d electron that really has none, as it does the metal SrVO₃, and VO₂, whose ions really pair.", "With a U, an order of the d orbitals can distort a crystal far more than it really does."], "values": {"mean_charges_e": {"Ba": 1.58, "Sm": 2.15, "Mo": 2.67, "O": -1.33}, "charges_of_unlike_sites_e": {"O1": -1.34, "O2": -1.35, "O3": -1.29}, "mean_basin_volumes_Å3": {"Ba": 23.1, "Sm": 14.7, "Mo": 9.2, "O": 13.9}}, "structure": {"cell": {"a": 5.965, "b": 5.979, "c": 6.001, "alpha": 119.13, "beta": 119.22, "gamma": 91.1}, "sites": [["Ba", "2i", 0.2486, 0.746, 0.496], ["Sm", "1a", 0, 0, 0], ["Mo", "1e", 0.5, 0.5, 0], ["O", "2i", 0.23, 0.6976, 0.0008], ["O", "2i", 0.2737, 0.2768, 0.5314], ["O", "2i", 0.3019, 0.2303, 0.9835]], "relaxed_in": "r²SCAN+U (U = 2.7 eV on Mo)", "starting_structure": "a measured one from the Crystallography Open Database"}, "ground_state": {"method": "r²SCAN+U", "program": "our DFT code", "energy_above_hull_meV_per_atom": 0, "magnetic_order_without_4f_moments": "antiferromagnetic"}, "notes_on_the_results": {"notes": ["The remaining notes are on the crystal's structure and ground state.", "The crystal's relaxation began in space group Fm-3m with 10 atoms in the primitive cell, and didn't keep that symmetry."]}, "run_times": {"this_property": ["Our DFT code, r²SCAN+U single point with Bader charges (20 atoms, 126 k-points, spin-polarised): 67 s on 16 vCPUs (AMD EPYC)."]}}